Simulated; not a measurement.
{"formula": "Mg2VWO6", "space_group": "P1", "property": "electronic permittivity and Born charges", "method": {"name": "HSE06 perturbation theory, with the ions held, on the structure from r²SCAN+U (U = 1 eV on V and 3 eV on W), in its magnetic order", "program": "dft", "known_error": "In our tests of HSE06 on 15 magnetic insulators, beside four in which it gave no value or didn't finish, the electronic permittivity was typically 6% from the measured one, and no crystal's mean error was much over 10%, except in two compounds of Eu, whose values were 20 and 51% too high, but no tested crystal had a moment on a 4d or 5d metal."}, "notes": ["The indices and the reflectance, at normal incidence, hold well below the gap and above the vibrations, and the polarisability is by Clausius and Mossotti's relation. A single permittivity is a mean over directions, and the single index and the reflectance follow from the mean electronic permittivity. The principal indices are listed lowest first, and the birefringence is their spread.", "Tensors have x along a and y in the plane of a and b, and a Born tensor is that of the atom at its site's listed position, with a row for each direction of the field. An element's sites are numbered in the structure's order.", "The structure's stability wasn't tested in HSE06.", "The values leave out spin–orbit coupling.", "The remaining notes are on the crystal's structure and ground state.", "The gap in r²SCAN+U may be too narrow, but a U on Mo or W can also open a gap in a crystal that is really a metal.", "The magnetic orders were compared without spin–orbit coupling, which is strong on W, and can change which is lowest.", "r²SCAN+U can choose the wrong magnetic order, or give one to a crystal that really has none."], "caution": "Some of these results are doubtful; see the notes after them.", "structure": {"cell": {"a": 5.094, "b": 5.126, "c": 5.463, "alpha": 62.51, "beta": 62.38, "gamma": 60.82}, "sites": [["Mg", "1a", 0, 0, 0], ["Mg", "1a", 0.4942, 0.5106, 0.5013], ["V", "1a", 0.7064, 0.7073, 0.8776], ["W", "1a", 0.205, 0.2076, 0.3819], ["O", "1a", 0.0894, 0.8222, 0.6691], ["O", "1a", 0.3187, 0.5929, 0.1675], ["O", "1a", 0.4147, 0.1024, 0.6558], ["O", "1a", 0.5873, 0.9261, 0.171], ["O", "1a", 0.816, 0.4286, 0.6691], ["O", "1a", 0.9432, 0.3134, 0.1715]], "relaxed_in": "r²SCAN+U (U = 1 eV on V and 3 eV on W)", "starting_structure": "a calculated one from the Materials Project"}, "values": {"electronic_permittivity": 5.18, "refractive_index": 2.28, "principal_refractive_indices": [2.129, 2.293, 2.4], "birefringence": 0.271, "reflectance_below_the_gap": 0.152, "electronic_polarisability_Å3_per_formula_unit": 14.6, "electronic_permittivity_tensor": [[4.93, 0.25, -0.26], [0.25, 5.39, 0.44], [-0.26, 0.44, 5.23]], "born_charges_e": [{"site": "Mg1", "mean": 2.16, "tensor": [[2.08, 0.32, 0.11], [-0.24, 2.09, -0.07], [0.02, 0.03, 2.32]]}, {"site": "Mg2", "mean": 2.08, "tensor": [[2.3, -0.13, -0.1], [0.09, 2.18, 0.08], [0.06, 0.01, 1.75]]}, {"site": "V", "mean": 4.23, "tensor": [[4.13, -0.26, -0.33], [1.37, 4.2, 0.55], [-0.2, 0.83, 4.37]]}, {"site": "W", "mean": 6.24, "tensor": [[6.75, 0.76, 0.7], [-0.65, 5.91, -0.25], [0.81, -0.17, 6.07]]}, {"site": "O1", "mean": -2.45, "tensor": [[-2.74, -0.64, 1.07], [-0.61, -2.05, 0.56], [1.22, 0.52, -2.55]]}, {"site": "O2", "mean": -2.4, "tensor": [[-2.53, -0.85, 0.79], [-1.04, -2.42, 0.87], [0.71, 0.94, -2.26]]}, {"site": "O3", "mean": -2.47, "tensor": [[-3.08, 0.12, -1.3], [0.43, -1.82, 0.51], [-1.03, 0.33, -2.51]]}, {"site": "O4", "mean": -2.42, "tensor": [[-1.76, 0.36, 0.24], [0.11, -3.1, -1.18], [0.12, -1.34, -2.41]]}, {"site": "O5", "mean": -2.49, "tensor": [[-1.77, 0.07, 0], [0.03, -3.29, -1.3], [-0.13, -1.36, -2.42]]}, {"site": "O6", "mean": -2.48, "tensor": [[-3.38, 0.25, -1.18], [0.51, -1.71, 0.24], [-1.58, 0.2, -2.35]]}]}, "ground_state": {"method": "r²SCAN+U", "program": "dft", "energy_above_hull_meV_per_atom": 63, "magnetic_order": "ferromagnetic"}, "notes_on_the_results": {"notes": ["Where the gap without exact exchange is narrow or closed, as it is here, HSE06's electronic permittivity can be far off.", "The remaining notes are on the crystal's structure and ground state.", "The lowest calculated mixture of competing phases rests on the fitted energy of W, with which that metal's compounds are usually off by 0.1 eV for each of its atoms, and seldom by over 0.3. Alloys and other metal-rich compounds of W are left out in r²SCAN+U, and one of them might lower the mixture."]}, "run_times": {"this_property": ["HSE06 single point (10 atoms, 100 k-points, spin-polarised): 7.4 min on 16 vCPUs (Intel Xeon).", "HSE06 DFPT permittivity and Born charges with their ground state (10 atoms, 100 k-points, further k-points of its own for the field's response, spin-polarised): 7.1 min on 32 vCPUs (Intel Xeon).", "Together these used 5.8 vCPU-hours."]}}